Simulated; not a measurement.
{"stack_from_the_bottom_up": "Ru(0001) | 3 atomic planes of Ta-terminated rock-salt TaN(111) | Rh(111)", "subject": "The electrical resistance and the adhesion of a thin crystalline layer between two conductors, as at the floor of a via in a chip's wiring.", "series": ["Ru(0001) | 3 atomic planes of Ta-terminated rock-salt TaN(111) | another conductor (what changes is that conductor, and with it the match of the lattices)", "Rh(111) | 3 atomic planes of Ta-terminated rock-salt TaN(111) | another conductor (what changes is that conductor, and with it the match of the lattices)"], "method": {"structure": "Plane-wave PAW r²SCAN in our DFT code, at 0 K, with a smooth cutoff centred on 510 eV and no spin–orbit coupling. The slab has 49 atoms and 25 Å², with vacuum beyond it and a dipole correction. Its crystals share one plane lattice, at which each bulk was relaxed along the normal. Each lead's outer planes keep that bulk's spacing, and the upper ones move as one block. The rest was relaxed with 28 k-points in the plane and 0.2 eV of Gaussian smearing, without spin.", "search": "The learned potentials PET-MAD-XS and PET-MAD proposed forms, in 360 relaxations and short anneals. Those varied each crystal's translation and twin, and the number of each lead's atoms at its face (by whole formula units), which come from or go to its bulk. 2 of 2 independent searches ended within 0.01 J/m² of PET-MAD's lowest. r²SCAN relaxed 3 forms, and the lowest that kept both leads' crystals whole is given, whose start PET-MAD had put 0.02 J/m² over its own. The faces, their terminations and orientation, and the repeat were chosen, and not searched. The interfaces were kept sharp, so mixing and reaction weren't tried. A separate search, which let N move, follows the structure.", "resistance": "Landauer transmission at zero bias between two semi-infinite perfect crystals, from plane-wave PAW DFT in our DFT code, in r²SCAN, PBEsol and LAK (the meta-GGA of Lebeda, Aschebrock and Kümmel), all on one structure. The junction's potential comes from a slab of 89 atoms, with about 15 Å or more of each crystal, k-points that span 38 Å or more, a Gaussian smearing of 0.1 eV and no search for lower electronic states. Each crystal's potential comes from a bulk run of its own. The plane waves fade out smoothly around 510 eV in r²SCAN, 480 eV in PBEsol and 570 eV in LAK. The conductance per area, G, is averaged over the electrons' energies at 300 K, with the atoms at rest, and is summed over 202 inequivalent k-points in r²SCAN, on a fixed mesh of 20×20. With G₁ and G₂ the perfect crystals' ballistic conductances, the specific resistance is 1/G − (1/G₁ + 1/G₂)/2, a formula that takes the arriving electrons' directions to be randomised. 1 fΩ m² is 10⁻¹⁵ Ω m².", "adhesion": "The work of adhesion parts two materials. A bare lead is left with a perfect, pure face, for which any atoms come from or go to its bulk, and a film stays on its other side. Each half keeps the stack's plane lattice, and was shaken and relaxed by r²SCAN, with no search for reconstructions. The energies are single points with 66 k-points and 0.15 eV of smearing, extrapolated to none, each with a search for lower electronic states, which tries other magnetic orders in r²SCAN only. PBEsol and RPBE use r²SCAN's structures, scaled evenly to their own mean volume of the two leads."}, "checks_and_errors": {"resistance": "This method missed its lab check. On sharp joins of 27 pairs of elemental metals, the main method differed from the resistances measured in cold, mostly sputtered multilayers by a factor of 1.8 on average, with 16 too high, and several off by over threefold. A magnet counted by a quarter of the sum of its two spins' resistances. Without the 4 pairs that mix most in those samples the mean factor was 1.6. Where two pairs' measurements differ by over 75%, it ordered them rightly 83% of the time. Through a layer of h-BN it was many orders of magnitude under the one measurement, whose transferred sheet may not have been in clean contact. We found no usable measurement for a conducting liner, a residue or a compound's join. As a second code, SIESTA with TBtrans repeated 88 of our smaller junctions in PBEsol, on the same structures and by the same formula. Of those, 53 had a liner or residue, and 81 were drawn at random. It gave no result on 2 more. It hadn't finished 2 more. Our DFT code's whole resistance differed from SIESTA's by a median 1.9%, and by at most 17%.", "adhesion": "Works of adhesion missed our lab check, on 12 similar pairs, nearly all with Cu. Clean cells at 0 K differed from the measurements, most of which were made hot, by 99% of their size on average (10 too high).", "our_tests_of_these_stacks": "In 12 stacks, longer leads with refined k-points moved the resistance by under 4%, but by 9% through graphene. In eight, denser k-points moved the work by under 1%. Relaxing 4 Å more of each lead moved the work by up to 3%, and the resistance by up to 4% in six joins and by 5, 9 and 21% through three crystalline films. In 11 such stacks drawn at random, a search of twice the effort from another seed found a form over 0.01 J/m² lower once, by 0.08 J/m². The match matters more: Mo(001) | TiN(001) | Mo(001) had about three times the resistance and twice the adhesion with Mo[100] along TiN[110], atom for atom, as with their cube axes aligned, at 8:9 cells.", "limits": "The film has no vacancies or grain boundaries, and its atoms are at rest, so it lacks a real film's own resistivity, and its resistance needn't rise with its thickness. A real liner is often amorphous, off its formula or oxidised. A small repeat has no widely spaced misfit dislocations, and fixes the crystals' orientation and strain. The given work keeps TaN's Ta face ideal, both in the stack and bare, though the bare face is only a local minimum. "}, "layers_in_r²SCAN": {"lower Ru": {"crystal": "hcp", "surface_cells": 4, "principal_strains_in_the_plane_percent": [-0.3, -0.3], "strain_along_the_normal_percent": 0.2}, "TaN": {"crystal": "rock salt", "surface_cells": 3, "principal_strains_in_the_plane_percent": [0.1, 0.1], "height_from_its_lowest_atom_to_its_highest_A": 2.55, "mean_and_largest_distance_of_an_atom_from_its_crystal's_site_A": [0.07, 0.14], "least_angle_between_its_closest_rows_of_metal_atoms_and_those_of_the_crystal_below_deg": 30}, "upper Rh": {"crystal": "fcc", "surface_cells": 4, "principal_strains_in_the_plane_percent": [0.3, 0.3], "strain_along_the_normal_percent": -0.2, "least_angle_between_its_closest_rows_of_metal_atoms_and_those_of_the_crystal_below_deg": 30}, "atoms_added_to_the_lower_and_the_upper_lead's_perfect_face": [0, 0]}, "resistance": {"by_method": {"r²SCAN": {"specific_resistance_fOhm_m2": 0.994, "conductance_per_fOhm_m2": 0.6571, "perfect_crystal's_ballistic_conductance_per_fOhm_m2": {"lower Ru": 1.67, "upper Rh": 2.19}, "percent_of_channels_reflected": {"lower Ru": 60.7, "upper Rh": 70.0}, "percent_that_must_reflect_for_want_of_a_channel_at_the_same_wavevector_of_this_cell": {"lower Ru": 5.0, "upper Rh": 27.0}, "change_in_the_resistance_on_every_other_k_point_percent": 2.6}, "PBEsol": {"specific_resistance_fOhm_m2": 0.976, "conductance_per_fOhm_m2": 0.6643, "perfect_crystal's_ballistic_conductance_per_fOhm_m2": {"lower Ru": 1.66, "upper Rh": 2.19}, "percent_of_channels_reflected": {"lower Ru": 60.1, "upper Rh": 69.6}, "percent_that_must_reflect_for_want_of_a_channel_at_the_same_wavevector_of_this_cell": {"lower Ru": 5.0, "upper Rh": 28.0}, "change_in_the_resistance_on_every_other_k_point_percent": 2.2}, "LAK": {"specific_resistance_fOhm_m2": 1.02, "conductance_per_fOhm_m2": 0.6458, "perfect_crystal's_ballistic_conductance_per_fOhm_m2": {"lower Ru": 1.67, "upper Rh": 2.21}, "percent_of_channels_reflected": {"lower Ru": 61.4, "upper Rh": 70.7}, "percent_that_must_reflect_for_want_of_a_channel_at_the_same_wavevector_of_this_cell": {"lower Ru": 4.0, "upper Rh": 27.0}, "change_in_the_resistance_on_every_other_k_point_percent": 3.5}}, "range_across_methods_as_percent_of_their_mean": 4.7, "what_it_adds_to_a_via_of_10_by_10_nm_in_r²SCAN_ohm": 9.94}, "adhesion": {"lower Ru | TaN": {"work_of_adhesion_J_m2": {"r²SCAN": 5.98, "PBEsol": 6.1, "RPBE": 5.16}, "work_functions_of_the_parted_faces_in_r²SCAN_eV": {"lower half": 4.97, "upper half": 4.99}}, "TaN | upper Rh": {"work_of_adhesion_J_m2": {"r²SCAN": 6.04, "PBEsol": 6.18, "RPBE": 5.19}, "work_functions_of_the_parted_faces_in_r²SCAN_eV": {"lower half": 4.98, "upper half": 5.13}}}, "with_copper_for_comparison": {"Cu(111) | 3 atomic planes of Ta-terminated rock-salt TaN(111) | Cu(111)": {"specific_resistance_fOhm_m2": {"r²SCAN": 0.995, "PBEsol": 1.0, "LAK": 0.983}, "work_of_adhesion_J_m2": {"r²SCAN": 4.01, "PBEsol": 4.2, "RPBE": 3.21}, "notes": ["These values are for the TaN's ideal Ta face. The lowest form that we found with N moved out from beneath such a face (1 N at the lower face, where each plane has 9 sites) is 0.08 J/m² higher in r²SCAN (2% of that interface's work)."]}}, "bonds_and_charges_in_r²SCAN": {"lower Ru | TaN": {"spacing_of_the_two_first_layers_A": 2.2, "their_ranges_of_heights_A": [0.01, 0.0], "pairs_of_the_two_materials": {"Ru-N": {"shortest_A": 3.61}, "Ru-Ta": {"shortest_A": 2.46, "within_3.48_A": {"per_nm2": 47.7, "mean_A": 2.9}}}, "atoms_at_the_interface": {"lower Ru": {"Ru": {"atoms": 4, "mean_bader_charge_e": -0.37, "mean_hirshfeld_moment_muB": 0.0}}, "TaN": {"Ta": {"atoms": 3, "mean_bader_charge_e": 1.4, "mean_hirshfeld_moment_muB": 0.0}}}}, "TaN | upper Rh": {"spacing_of_the_two_first_layers_A": 2.16, "their_ranges_of_heights_A": [0.0, 0.08], "pairs_of_the_two_materials": {"N-Rh": {"shortest_A": 3.5}, "Ta-Rh": {"shortest_A": 2.41, "within_3.44_A": {"per_nm2": 47.7, "mean_A": 2.87}}}, "atoms_at_the_interface": {"TaN": {"Ta": {"atoms": 3, "mean_bader_charge_e": 1.52, "mean_hirshfeld_moment_muB": 0.01}}, "upper Rh": {"Rh": {"atoms": 4, "mean_bader_charge_e": -0.42, "mean_hirshfeld_moment_muB": -0.02}}}}, "the leads' deeper relaxed planes": {"lower Ru": {"Ru": {"atoms": 8, "mean_bader_charge_e": 0.0, "mean_hirshfeld_moment_muB": 0.0}}, "upper Rh": {"Rh": {"atoms": 8, "mean_bader_charge_e": -0.01, "mean_hirshfeld_moment_muB": -0.09}}}, "net_bader_charge_e_per_nm2": {"lower Ru": -5.9, "TaN": 12.8, "upper Rh": -6.9}}, "notes": ["These values are for the TaN's ideal Ta face. The lowest form that we found with N moved out from beneath such a face (1 N at the lower face, where each plane has 3 sites) is 0.78 J/m² higher in r²SCAN (13% of that interface's work). So small a repeat can't show whether a smaller share would gain.", "r²SCAN found moments of up to 0.4 μB in the stack, 0.4 μB in the upper half of cut 1 and 0.5 μB in the upper half of cut 2, counting the slab's far faces. The other methods' single points lost them, so those moments may be an artefact of r²SCAN."], "structure": {"about": "The relaxed slab. Its first 8 atoms and its next 8 are perfect crystal, which the lower and the upper lead continue.", "cell_A": [[5.3919, 0.0, 0.0], [-2.6959, 4.6695, 0.0], [0.0, 0.0, 38.0]], "atoms_A": [["Ru", 0.0, 0.0, 8.635], ["Ru", -1.348, 2.335, 8.635], ["Ru", 2.696, 0.0, 8.635], ["Ru", 1.348, 2.335, 8.635], ["Ru", -1.348, 3.891, 6.5], ["Ru", 0.0, 1.556, 6.5], ["Ru", 1.348, 3.891, 6.5], ["Ru", 2.696, 1.556, 6.5], ["Rh", 1.346, 2.341, 28.583], ["Rh", -1.35, 2.341, 28.583], ["Rh", -0.002, 0.006, 28.583], ["Rh", 2.694, 0.006, 28.583], ["Rh", -0.002, 1.563, 30.774], ["Rh", 2.694, 1.563, 30.774], ["Rh", 1.346, 3.898, 30.774], ["Rh", -1.35, 3.898, 30.774], ["Ru", -1.306, 4.012, 15.047], ["Ru", -0.125, 1.534, 15.049], ["Ru", 1.437, 3.797, 15.049], ["Ru", 2.697, 1.557, 15.062], ["Ru", 0.001, 0.002, 12.892], ["Ru", -1.362, 2.369, 12.88], ["Ru", 2.733, 0.0, 12.878], ["Ru", 1.328, 2.307, 12.879], ["Ru", -1.342, 3.902, 10.757], ["Ru", -0.009, 1.559, 10.757], ["Ru", 1.355, 3.885, 10.757], ["Ru", 2.697, 1.559, 10.772], ["Ta", 3.553, 0.038, 17.256], ["Ta", 3.586, 3.059, 17.257], ["Ta", 0.954, 1.577, 17.257], ["N", 0.001, 3.114, 18.552], ["N", 2.697, 1.558, 18.676], ["N", 0.002, 0.002, 18.401], ["Ta", -0.95, 4.657, 19.808], ["Ta", 1.813, 3.168, 19.808], ["Ta", -0.859, 1.518, 19.809], ["Rh", 2.786, 0.011, 21.986], ["Rh", -0.003, 0.002, 21.905], ["Rh", 3.985, 2.415, 21.982], ["Rh", 1.306, 2.251, 21.983], ["Rh", -1.332, 3.93, 24.234], ["Rh", 1.366, 3.861, 24.234], ["Rh", 2.692, 1.561, 24.224], ["Rh", -0.045, 1.561, 24.234], ["Rh", 2.699, 3.118, 26.425], ["Rh", -0.004, 3.119, 26.426], ["Rh", 1.34, 0.791, 26.424], ["Rh", 4.035, 0.777, 26.424]]}, "forms_with_N_moved_into_an_interface": {"method": "A separate search moved N from the plane just beneath either Ta face into the interface, and left vacancies. An N counts as moved if it ends beyond the outer Ta plane's mean height. In 225 relaxations, the learned potentials PET-MAD-XS and PET-MAD varied how many moved, their places and the crystals' translation. r²SCAN relaxed their lowest form for 2 counts of moved N. The share between the two faces is the potentials' choice, and an energy covers both. N wasn't taken from deeper planes or dissolved in a neighbour, so a lower form may well exist, and no barrier was calculated. The single points, transmissions and partings are made as for the given form, and the last two only where this one is lower.", "r²SCAN_energy_over_the_lowest_ideal_form_on_the_relaxations'_k_points_J_m2": {"1 N at the lower face and 0 at the upper": 0.78, "2 N at the lower face and 0 at the upper": 1.88}, "the_lowest": {"form": "At lower Ru | TaN, 1 N, for a plane's 3, lies 1.1 Å beyond the mean height of the TaN's outer Ta plane, and 2.1 Å from the nearest atom (Ru) of the other material.", "single_point_energy_over_the_given_form_J_m2": {"r²SCAN": 0.78, "PBEsol": 0.7, "RPBE": 0.69}, "notes": ["r²SCAN gives this form or the given one moments, in separate searches, so part of their difference may be one of magnetic state."]}}, "run_times": ["r²SCAN relaxation of a bulk crystal, in our DFT code, 3 runs (1 to 2 atoms): 6 to 8 s each on 8 vCPUs (AMD EPYC).", "r²SCAN relaxation of the bulk crystals on their common plane lattice, in our DFT code (2 atoms): 24 s on 16 vCPUs (AMD EPYC).", "search for the stack's forms with the learned potentials PET-MAD-XS and PET-MAD, 2 runs (49 atoms): 187 to 221 s each on 16 vCPUs (AMD EPYC).", "r²SCAN relaxation of the stack, in our DFT code, 3 runs (49 atoms): 310 to 629 s each on 16 vCPUs (Intel Xeon).", "r²SCAN single point, in our DFT code, 6 runs (20 to 49 atoms): 227 to 4,630 s each on 16 vCPUs (AMD EPYC, Intel Xeon).", "r²SCAN relaxation of one of the parted halves, in our DFT code, 4 runs (20 to 29 atoms): 29 to 103 s each on 16 vCPUs (AMD EPYC, Intel Xeon).", "PBEsol relaxation of a bulk crystal, in our DFT code, 2 runs (1 to 2 atoms): 5 to 10 s each on 8 vCPUs (AMD EPYC).", "PBEsol single point, in our DFT code, 6 runs (20 to 49 atoms): 78 to 612 s each on 16 vCPUs (AMD EPYC, Intel Xeon).", "RPBE relaxation of a bulk crystal, in our DFT code, 2 runs (1 to 2 atoms): 5 to 10 s each on 8 vCPUs (AMD EPYC).", "RPBE single point, in our DFT code, 6 runs (20 to 49 atoms): 83 to 1,624 s each on 16 vCPUs (AMD EPYC, Intel Xeon).", "r²SCAN transmission in our DFT code (89 atoms): 52 s on one H100.", "PBEsol transmission in our DFT code (89 atoms): 51 s on one H100.", "LAK transmission in our DFT code (89 atoms): 56 s on one H100.", "search for forms with N moved into an interface with the learned potentials PET-MAD-XS and PET-MAD (49 atoms): 132 s on 16 vCPUs (Intel Xeon).", "r²SCAN relaxation of the stack, in our DFT code, 2 runs (49 atoms): 17 to 19 s each on one H100."]}